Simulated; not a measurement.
{"formula": "MnN", "space_group": "F-43m", "property": "plasma frequency and Fermi velocity", "method": {"name": "r²SCAN", "program": "The DFT code and BoltzTraP2 26.3.1", "known_error": "In our tests on 28 metals, its plasma frequencies missed the measured ones by 13% in the median and were mostly too high, most of all in the magnets Fe and FeSn, at 1.7 and 2.6 times the measured."}, "notes": ["BoltzTraP2 interpolated the bands from 512 irreducible k-points. The sums over the Fermi surface are at 300 K, without spin–orbit coupling, averaged over magnetic domains. The plasma frequency is Drude's, unscreened. All electrons are taken to have one mean free path λ, which isn't calculated. Correlations that make electrons heavier are left out.", "These are the figures of the magnetic order that is given, and can change much with that order.", "The remaining notes are on the crystal's structure and ground state.", "r²SCAN can give a metal moments that are too large, or that the real one lacks, and can choose the wrong order."], "caution": "The crystal's structure or ground state is in some doubt; see the notes after the results.", "structure": {"cell": {"a": 4.443}, "sites": [["Mn", "4a", 0, 0, 0], ["N", "4c", 0.25, 0.25, 0.25]], "relaxed_in": "r²SCAN", "starting_structure": "a calculated one from the Materials Project"}, "values": {"plasma_frequency_eV": 4.22, "rms_fermi_velocity_1e5_m_per_s": 3.2, "resistivity_times_mean_free_path_1e-16_ohm_m2": 9.8}, "ground_state": {"method": "r²SCAN", "program": "dft", "energy_above_hull_meV_per_atom": 149, "magnetic_order": "antiferromagnetic"}, "notes_on_the_results": {"notes": ["On their own k-mesh, these sums have 0.73 states per eV and atom at the Fermi level.", "The remaining notes are on the crystal's structure and ground state.", "The crystal lies 149 meV per atom above another structure of this formula, one from the Materials Project in space group Fm-3m.", "In its magnetic order, a distortion shifts atoms by up to 0.01 Å, which is averaged out in the structure that is given."]}, "run_times": {"this_property": ["r²SCAN single point with band energies, 3 runs (4 atoms, 5,324 k-points, spin-polarised): from 10 s (bands at 320 k-points) to 14 s (bands at 512 k-points) on 16 vCPUs (AMD EPYC), summing to 35 s.", "BoltzTraP2, band interpolation and Boltzmann transport, 2 runs (4 atoms, 8 bands): 8 s (169 irreducible k-points) and 8 s (512 irreducible k-points) on 4 vCPUs (AMD EPYC).", "Together these used 10 vCPU-minutes."]}}